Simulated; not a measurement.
{"formula": "Hf3Ru2Zn", "space_group": "P4/mmm", "property": "relaxed structure and formation energy", "method": {"name": "r²SCAN", "program": "dft", "known_error": "On alloys and other crystals with few anions or none in our tests, it missed measured formation enthalpies by 0.05 eV per atom and volumes by 1.5% on average. Its competing phases and elements may have used any of our builds. Put on one zero, their energies agreed within 0.13 meV per atom in nine of ten, but about one magnetic run in fifty ended in another state."}, "notes": ["A learned potential took the relaxation's first steps, and DFT finished it. No distortion of lower symmetry was looked for, except any that an order of spins or orbitals brings, so the crystal may be unstable against one.", "The values with spin–orbit coupling rest on a further run, with no atom moved. All the others leave it out.", "The hull is built from a list of measured and predicted phases of these elements, in the same method. Most of those were relaxed by a learned potential and then loosely by DFT, which in a few left the potential's cell as it was.", "In our tests the cohesive energies of 22 transition metals missed by 0.4 eV per atom on average, and a compound carries its elements' errors in proportion.", "The states at the Fermi level are averaged over about 0.1 eV.", "A label such as Hf1 counts that element's sites, in the structure's order.", "The formation energy is relative to hcp Hf, hcp Ru and hcp Zn.", "Our list of phases has no other structure of this formula, so none was compared."], "values": {"formation_energy_eV_per_atom": -0.645, "energy_above_hull_meV_per_atom": 13, "cohesive_energy_eV_per_atom": 6.17, "band_gap_eV": 0.0, "states_at_fermi_level_per_eV_per_atom": 0.14, "unenhanced_sommerfeld_coefficient_mJ_per_K2_per_mol_of_atoms": 0.33, "density_g_per_cm3": 12.97, "volume_Å3_per_atom": 17.13, "magnetic_order": "none", "formation_energy_with_spin_orbit_eV_per_atom": -0.653, "band_gap_with_spin_orbit_eV": 0.0, "states_at_fermi_level_with_spin_orbit_per_eV_per_atom": 0.12, "dimensions_of_bonding": 3, "is_polar": false, "nearest_neighbours_Å": {"Hf–Ru": 2.79, "Hf–Zn": 2.84}, "neighbours": {"Hf1": "8 Ru at 2.81 Å and 6 Hf (2 at 3.21 and 4 at 3.24 Å)", "Hf2": "4 Ru at 2.79 Å, 4 Zn at 2.84 Å and 6 Hf (1 at 3.21, 4 at 3.24 and 1 at 3.36 Å)", "Ru": "8 Hf (4 at 2.79 and 4 at 2.81 Å), 5 Ru (4 at 3.24 and 1 at 3.25 Å) and 1 Zn at 3.27 Å", "Zn": "8 Hf at 2.84 Å, 4 Zn at 3.24 Å and 2 Ru at 3.27 Å"}, "lowest_mixture_of_other_formulas": [{"formula": "HfRu", "space_group": "Pm-3m", "share_of_atoms": 0.667, "formation_energy_eV_per_atom": -0.864, "structure_is_from": "the Materials Project"}, {"formula": "Hf6Zn7", "space_group": "R-3m", "share_of_atoms": 0.271, "formation_energy_eV_per_atom": -0.256, "structure_is_from": "OQMD"}, {"formula": "Hf2Zn", "space_group": "I4/mmm", "share_of_atoms": 0.062, "formation_energy_eV_per_atom": -0.202, "structure_is_from": "the Materials Project"}], "energy_above_that_mixture_meV_per_atom": 13}, "structure": {"cell": {"a": 3.241, "c": 9.787}, "sites": [["Hf", "1a", 0, 0, 0], ["Hf", "2g", 0, 0, 0.3283], ["Ru", "2h", 0.5, 0.5, 0.1661], ["Zn", "1d", 0.5, 0.5, 0.5]], "relaxed_in": "r²SCAN", "before_relaxation": {"source": "a calculated one, made by putting other elements into a structure from the Materials Project or the Crystallography Open Database and relaxing it with the learned potential PET-OMat", "space_group": "P4/mmm", "cell": {"a": 3.26, "c": 9.801}, "sites": [["Hf", "1a", 0, 0, 0], ["Hf", "2g", 0, 0, 0.328], ["Ru", "2h", 0.5, 0.5, 0.1656], ["Zn", "1d", 0.5, 0.5, 0.5]]}}, "notes_on_the_results": {"notes": ["No lower state came from starting with parallel spins.", "It has no gap, as the valence and conduction bands overlap, by at least 0.44 eV.", "With spin–orbit coupling it has no gap, as the valence and conduction bands overlap by at least 0.29 eV. Without it there is none, as they overlap by at least 0.44 eV. The two overlaps come from different k-points, so a change in them needn't all be the coupling's."]}, "run_times": {"relaxation_and_ground_state": ["The learned potential PET-MAD, first guess at the structure, which DFT may not use (6 atoms): 17 s on 4 vCPUs (AMD EPYC).", "r²SCAN single point, 5 runs (6 atoms): from 7 s (324 k-points, light settings) to 13 s (864 k-points) on 4 vCPUs (AMD EPYC), summing to 52 s.", "r²SCAN relaxation (6 atoms, 384 k-points, 5 steps): 15 s on 4 vCPUs (AMD EPYC).", "r²SCAN relaxation (6 atoms, 864 k-points, 4 steps): 8 s on 16 vCPUs (AMD EPYC).", "r²SCAN single point with band energies, 3 runs (6 atoms, 432 k-points): from 11 s (bands at 34 k-points) to 19 s (bands at 205 k-points) on 4 vCPUs (AMD EPYC), summing to 42 s.", "r²SCAN single point with band energies (6 atoms, 432 k-points, bands at 627 k-points): 15 s on 16 vCPUs (AMD EPYC).", "r²SCAN single point with density of states (6 atoms, 243 k-points, 1,944-point k-mesh for the density of states): 19 s on 4 vCPUs (AMD EPYC).", "r²SCAN+SOC single point with density of states (6 atoms, 243 k-points, 1,944-point k-mesh for the density of states): 54 s on 16 vCPUs (AMD EPYC).", "r²SCAN+SOC single point with band energies (6 atoms, 243 k-points, bands at 14 k-points): 19 s on 4 vCPUs (AMD EPYC).", "Together these used 31 vCPU-minutes."]}}